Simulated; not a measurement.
{"series": "Binding of C₂H₄NO₂⁻, to give Bi(III) with n × glycinate, at a net charge of +3 − n", "what_changes": "the number of ligands, n", "about": "These values are gathered from the members' own records, and the series may have further members that aren't given here. A pair of members is compared in the methods that have both. The methods disagree on it if two put it in opposite orders, each by more than any stated margin, and it's otherwise too close to tell if one is within that margin. Signs are counted likewise. A percentage is null where the mean size is within the margin. Agreement between methods doesn't show that they're right.", "quantities": [{"quantity": "log₁₀ K of binding, with 12 outer waters", "methods_and_checks": ["Single points in def2-TZVPD and SMD water, with any CCSD(T) in a local approximation (DLPNO) and near its basis limit, on B3LYP-D4's structures and vibrations of the lowest forms that a learned potential proposed, at 25 °C. Any CCSD(T) has ωB97M-V's outer waters. All methods share their arrangements, which scatter by about 6 kJ/mol a solute, so small differences between members may be chance. Against 553 binding constants that were measured, or follow from measured constants, ωB97M-V's values with 12 outer waters were 2.5 powers of ten off on average (50% of their mean size), with a mean error of +1.8. The other methods' average misses were: PBE0-D3(BJ) 3.3, r²SCAN-D4 2.9, CCSD(T) 2.5 (on 131). Between like-charged cases that differ only in the ion or the ligand, the 2741 changes were off by 67% of their measured mean size, and 92% of the 1754 of a power of ten or more had the right sign. Within one oxidation state, the 2708 changes were off by 67% of their measured mean size, and 92% of the 1736 of a power of ten or more had the right sign. The check of ωB97M-V, whose marks were 2 powers of ten, 50% and 85%, was missed."], "members": [{"member": "n = 1", "note": "[Bi(H₂O)₈]³⁺ + C₂H₄NO₂⁻ ⇌ [Bi(C₂H₅NO₂)(OH)(H₂O)₃]²⁺ + 4 H₂O.", "ωB97M-V": 9.2, "PBE0-D3(BJ)": 11.3, "r²SCAN-D4": 9.4, "CCSD(T)": 13.1}, {"member": "n = 2", "note": "[Bi(C₂H₅NO₂)(OH)(H₂O)₃]²⁺ + C₂H₄NO₂⁻ ⇌ [Bi(C₂H₄NO₂)₂(H₂O)₄]⁺.", "ωB97M-V": 8.4, "PBE0-D3(BJ)": 7.7, "r²SCAN-D4": 6.5}], "agreement": {"margin": 0.5, "all methods": {"on_each_member's_sign": {"agree": 2, "disagree": 0}, "on_each_pair's_order": {"agree": 1, "disagree": 0}}, "PBE0-D3(BJ) against ωB97M-V": {"on_each_member's_sign": {"agree": 2, "disagree": 0}, "on_each_pair's_order": {"agree": 1, "disagree": 0}, "mean_difference": 0.7, "mean_absolute_difference_as_percent_of_the_mean_size": 15.9, "mean_absolute_difference_in_changes_between_members_as_percent_of_their_mean_size": 350.0}, "r²SCAN-D4 against ωB97M-V": {"on_each_member's_sign": {"agree": 2, "disagree": 0}, "on_each_pair's_order": {"agree": 1, "disagree": 0}, "mean_difference": -0.85, "mean_absolute_difference_as_percent_of_the_mean_size": 11.9, "mean_absolute_difference_in_changes_between_members_as_percent_of_their_mean_size": 262.5}}}, {"quantity": "log₁₀ K of binding, with no outer waters", "methods_and_checks": ["Single points in def2-TZVPD and SMD water, with any CCSD(T) in a local approximation (DLPNO) and near its basis limit, on B3LYP-D4's structures and vibrations of the lowest forms that a learned potential proposed, at 25 °C. Each species' form was chosen by ωB97M-V, allowing for outer waters, and so needn't be its lowest without them, or in another method. Against 553 binding constants that were measured, or follow from measured constants, ωB97M-V's values with no outer waters were 9.3 powers of ten off on average (185% of their mean size), with a mean error of +9.3. The other methods' average misses were: PBE0-D3(BJ) 10.0, r²SCAN-D4 10.1, LC-ωPBE-D3(BJ) 10.4, CCSD(T) 9.1 (on 188). Between like-charged cases that differ only in the ion or the ligand, the 2741 changes were off by 121% of their measured mean size, and 93% of the 1754 of a power of ten or more had the right sign. Within one oxidation state, the 2708 changes were off by 120% of their measured mean size, and 93% of the 1736 of a power of ten or more had the right sign. The check of ωB97M-V, whose marks were 2 powers of ten, 50% and 85%, was missed."], "members": [{"member": "n = 1", "note": "[Bi(H₂O)₈]³⁺ + C₂H₄NO₂⁻ ⇌ [Bi(C₂H₅NO₂)(OH)(H₂O)₃]²⁺ + 4 H₂O.", "ωB97M-V": 19.4, "PBE0-D3(BJ)": 19.8, "r²SCAN-D4": 19.5, "LC-ωPBE-D3(BJ)": 21.2, "CCSD(T)": 23.3}, {"member": "n = 2", "note": "[Bi(C₂H₅NO₂)(OH)(H₂O)₃]²⁺ + C₂H₄NO₂⁻ ⇌ [Bi(C₂H₄NO₂)₂(H₂O)₃]⁺ + H₂O.", "ωB97M-V": 13.4, "PBE0-D3(BJ)": 14.7, "r²SCAN-D4": 12.9, "LC-ωPBE-D3(BJ)": 14.6}], "agreement": {"margin": 0.5, "all methods": {"on_each_member's_sign": {"agree": 2, "disagree": 0}, "on_each_pair's_order": {"agree": 1, "disagree": 0}}, "PBE0-D3(BJ) against ωB97M-V": {"on_each_member's_sign": {"agree": 2, "disagree": 0}, "on_each_pair's_order": {"agree": 1, "disagree": 0}, "mean_difference": 0.85, "mean_absolute_difference_as_percent_of_the_mean_size": 5.2, "mean_absolute_difference_in_changes_between_members_as_percent_of_their_mean_size": 15.0}, "r²SCAN-D4 against ωB97M-V": {"on_each_member's_sign": {"agree": 2, "disagree": 0}, "on_each_pair's_order": {"agree": 1, "disagree": 0}, "mean_difference": -0.2, "mean_absolute_difference_as_percent_of_the_mean_size": 1.8, "mean_absolute_difference_in_changes_between_members_as_percent_of_their_mean_size": 10.0}, "LC-ωPBE-D3(BJ) against ωB97M-V": {"on_each_member's_sign": {"agree": 2, "disagree": 0}, "on_each_pair's_order": {"agree": 1, "disagree": 0}, "mean_difference": 1.5, "mean_absolute_difference_as_percent_of_the_mean_size": 9.1, "mean_absolute_difference_in_changes_between_members_as_percent_of_their_mean_size": 10.0}}}, {"quantity": "the product's shortest bond from the centre to that ligand, in Å", "methods_and_checks": ["B3LYP-D4 in C-PCM water, with no outer waters. Each species' form was chosen by ωB97M-V, allowing for outer waters, and so needn't be its lowest without them, or in another method."], "members": [{"member": "n = 1", "note": "In [Bi(C₂H₅NO₂)(OH)(H₂O)₃]²⁺.", "B3LYP-D4": 2.476}, {"member": "n = 2", "note": "In [Bi(C₂H₄NO₂)₂(H₂O)₃]⁺.", "B3LYP-D4": 2.265}]}]}